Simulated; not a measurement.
{"formula": "Sr2PbI6", "space_group": "C2/m", "property": "effective masses", "method": {"name": "r²SCAN+rVV10 without spin–orbit coupling or phonons, as the bare bands' conductivity masses, averaged over each edge's carriers at 300 K", "program": "The DFT code and BoltzTraP2 26.3.1", "known_error": "Without spin–orbit coupling, masses in compounds of Tl, Pb, Bi, Po or At can be far off, and in our tests on two lead chalcogenides were about four times the measured ones or more."}, "notes": ["A carrier's mass is the harmonic mean over directions.", "The distance to the next band is the least at one k-point, among the states within 0.1 eV of the edge.", "Spin–orbit coupling on its heavy atoms can change the masses markedly.", "Coordinates of k are in the reciprocal axes of the conventional cell.", "The remaining notes are on the crystal's structure and ground state.", "Without spin–orbit coupling, the gap in r²SCAN+rVV10 of a halide of Tl or Pb is typically about 10% too narrow.", "With spin–orbit coupling a gap in r²SCAN+rVV10 is usually too narrow, so it needn't be nearer the real one than the gap without."], "structure": {"cell": {"a": 19.457, "b": 4.696, "c": 8.848, "beta": 97.9}, "sites": [["Sr", "4i", 0.3339, 0, 0.6708], ["Pb", "2a", 0, 0, 0], ["I", "4i", 0.1676, 0, 0.0717], ["I", "4i", 0.1642, 0, 0.5865], ["I", "4i", 0.5036, 0, 0.7472]], "relaxed_in": "r²SCAN+rVV10", "starting_structure": "a calculated one from the Alexandria database"}, "values": {"electron_mass_mₑ": 0.73, "electron_masses_by_direction_mₑ": {"along b": 0.28, "at 3° from the normal to the ab plane": 2.3, "at 3° from a": 17}, "electron_mass_within_layers_mₑ": 0.52, "electron_density_of_states_mass_mₑ": 1.8, "effective_density_of_conduction_states_at_300_K_per_cm3": 5.8e+19, "conduction_bottom_at": "zone-boundary point k = (1, 0, −0.5)", "distance_to_the_next_conduction_band_eV": 0.68, "hole_mass_mₑ": 1.6, "hole_masses_by_direction_mₑ": {"along b": 1.2, "normal to the ab plane": 1.4, "along a": 2.7}, "hole_mass_within_layers_mₑ": 1.5, "hole_density_of_states_mass_mₑ": 2.3, "effective_density_of_valence_states_at_300_K_per_cm3": 8.7e+19, "valence_top_at": "near k = (1, 0.19, −0.5)", "distance_to_the_next_valence_band_eV": 0.32}, "ground_state": {"method": "r²SCAN+rVV10", "program": "dft", "energy_above_hull_meV_per_atom": 10, "magnetic_order": "none"}, "run_times": {"this_property": ["r²SCAN+rVV10 single point with band energies, 6 runs (9 atoms, 25 k-points): from 16 s (bands at 264 k-points) to 27 s (bands at 320 k-points) on 16 vCPUs (Intel Xeon), summing to 2.1 min.", "BoltzTraP2, band interpolation and Boltzmann transport (9 atoms, 4 bands, 709 irreducible k-points): 24 s on 4 vCPUs (AMD EPYC).", "Together these used 35 vCPU-minutes."]}}